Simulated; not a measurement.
{"material": "amorphous SiO₂/largely crystalline HfO₂ with an oxide layer of 50% La and 50% Ra", "family": "dipole layers between amorphous silica and largely crystalline hafnia", "design": {"dopant": "La", "codopant": "Ra", "share": 50}, "added_cations_1e14_per_cm2": {"La": 3.63, "Ra": 3.63}, "method": "Learned potentials made this structure. NEP89 quenched the two films, and PET-MAD relaxed them, and then, with every mass set to 25 u, melted the middle of the stack at 5000 K, held it at 3200 K for 4.5 ps, cooled it to 1400 K in 9 ps and then to 100 K, and relaxed it. r²SCAN at 500 eV (PAW, Γ point, dipole correction) then relaxed it for up to 12 steps, towards 0.12 eV/Å. Atoms tagged 0 stayed where the potentials put them, and those tagged 2 moved as one body. The undoped stacks' and crystalline oxides' values were calculated beforehand in the DFT code, with the same PAW files. A threshold shift is the vacuum step of a blank, which is the same stack with a layer of HfO₂, less this stack's.", "check_against_measurements": "This method missed its check: for six elements, differences between mean shifts were 0.32 V off, where 0.25 was allowed and predicting no change gives 0.44. That supports a large change's direction, and not its size. The other quantities are unchecked. No measured shift was compared for Ra.", "limits": "There is no silicon channel, gate metal or fixed charge, and the layer was put at the interface by hand. The potentials have no explicit long-range electrostatics. PET-MAD's energies favour large dipoles more than r²SCAN's do, so it probably exaggerates differences between layers. The slab's free faces can set its gap. The melt's height is fixed by an assumed volume for each oxide, which the added thickness mostly repeats.", "note": "This is one small glass. Its step scatters from glass to glass by 0.6 to 1.2 V, depending on the layer, so only the mean of many is a prediction. A state's shares are as the DFT code divides it among the atoms, and another division would give other shares.", "zero_of_the_shifts": "The blank only adds HfO₂ to HfO₂, which should shift nothing, yet its vacuum step lies 0.26 ± 0.05 V from that of the stack with no layer, for an unknown cause. So the zero of these shifts is unsure by about that much, and those from the blank were mostly more negative than the measured ones.", "threshold_shift_of_all_cells_V": {"mean": -1.103, "standard_error": 0.084, "cells": 127, "mean_from_the_stack_with_no_layer": -0.842}, "r2SCAN": {"vacuum_step_hafnia_less_silica_eV": -0.139, "slab_gap_eV": 3.321, "highest_filled_state_shares": {"Si": 0.01, "O": 0.95, "Hf": 0.01, "Ra": 0.01, "La": 0.01}, "lowest_empty_state_shares": {"Si": 0.37, "O": 0.59, "Hf": 0.0, "Ra": 0.02, "La": 0.01}, "threshold_shift_V": -1.773, "largest_force_left_eV_per_angstrom": 0.356, "dopants": {"La": {"effective_coordination_number": 5.56, "oxygen_bond_angstrom": 2.403, "share_of_its_oxygens_on_Si": 0.57, "share_of_its_oxygens_on_Hf": 0.48}, "Ra": {"effective_coordination_number": 5.53, "oxygen_bond_angstrom": 2.767, "share_of_its_oxygens_on_Si": 0.7, "share_of_its_oxygens_on_Hf": 0.4}}, "Si_O_Si_bridges": 40, "oxygens_on_one_Si": 15, "O_O_bonds": 0}, "structure_from_the_learned_potentials": {"cell_angstrom": [10.5, 10.5, 30.0], "elements": "Si Si O O O O Si Si O Si Si Si O O Si O O O O O Si Si Si O Si Si O O Si Si O Si O O O O O Si Si O O O O O O O O O O O Si O Si O O O Si O O O Si O O O O O O O O Si Si O O O O O O O O Hf Hf O Hf Hf O O Hf O O Hf Hf O O O Hf O O O O O O O Hf O O Hf Hf Hf Hf O O Hf Hf O O O Hf Hf O O O O O O Hf O O Hf Hf O O O O Hf O O Hf O O O Hf O Hf O Ra La O La Ra O Ra O O O La Ra La O O O O O", "tags": "010100010111011111010101011000001110111100011011101101011010000110011010122222112222222112211212121211111112222112212221112122121212211111221111111111111111111111", "positions_angstrom": [[0.085, 1.847, 6.358], [1.444, 8.585, 9.427], [5.733, 1.923, 9.02], [2.27, 5.862, 16.749], [9.48, 2.924, 5.727], [9.494, 8.159, 6.298], [8.336, 3.964, 6.354], [1.741, 10.3, 11.904], [6.788, 7.422, 6.068], [2.721, 2.347, 12.907], [6.852, 1.302, 9.965], [4.77, 2.005, 16.219], [6.843, 3.628, 5.779], [6.733, 6.312, 10.378], [5.271, 6.895, 10.825], [4.372, 0.645, 15.449], [5.817, 5.622, 13.976], [0.553, 7.687, 10.4], [8.656, 5.58, 6.249], [10.477, 7.306, 12.841], [0.212, 9.227, 6.649], [10.453, 4.762, 10.719], [4.4, 2.756, 8.625], [5.033, 3.199, 15.159], [8.275, 7.118, 6.73], [8.189, 6.872, 9.917], [2.098, 9.758, 10.354], [4.267, 8.167, 5.287], [3.259, 9.254, 6.037], [3.869, 7.798, 8.405], [1.657, 8.867, 5.926], [5.261, 3.991, 6.04], [1.52, 4.986, 10.332], [10.26, 4.738, 12.326], [3.695, 2.488, 17.354], [4.216, 2.88, 5.415], [5.464, 7.684, 12.227], [5.414, 7.169, 13.811], [10.219, 5.832, 13.533], [3.627, 3.37, 9.88], [1.594, 2.156, 5.809], [10.28, 0.24, 6.162], [2.362, 7.375, 8.833], [4.807, 7.983, 9.709], [2.806, 3.938, 12.321], [8.092, 7.309, 8.35], [8.313, 1.532, 9.394], [1.677, 1.437, 11.978], [6.604, 0.509, 11.252], [3.715, 9.208, 7.607], [0.774, 6.138, 16.144], [6.31, 8.249, 14.644], [5.203, 6.975, 5.966], [0.955, 5.504, 14.562], [8.313, 3.641, 7.934], [0.121, 9.727, 12.052], [10.142, 8.244, 11.569], [0.012, 2.103, 7.96], [9.346, 5.751, 10.058], [4.516, 6.73, 7.406], [3.172, 1.799, 6.086], [5.078, 5.465, 5.34], [3.427, 1.845, 7.697], [4.112, 5.746, 10.896], [9.967, 3.331, 10.152], [3.462, 0.288, 5.53], [4.916, 3.97, 7.652], [4.206, 1.791, 12.67], [8.612, 8.081, 10.993], [9.313, 2.744, 8.828], [3.016, 4.539, 10.834], [0.502, 9.185, 8.267], [7.444, 0.599, 14.832], [4.21, 4.189, 22.901], [1.733, 2.434, 24.658], [4.542, 5.939, 24.712], [9.792, 2.432, 24.713], [1.733, 5.936, 24.659], [0.25, 9.389, 20.864], [7.694, 0.756, 16.766], [3.099, 9.436, 23.185], [6.982, 9.438, 24.657], [5.687, 7.685, 24.287], [0.436, 4.181, 24.288], [4.21, 0.687, 22.901], [1.682, 7.687, 22.7], [0.435, 7.682, 24.287], [2.858, 5.962, 20.997], [7.729, 0.653, 19.015], [0.438, 0.682, 24.288], [8.35, 9.435, 23.185], [0.018, 3.577, 19.576], [0.307, 5.988, 20.721], [9.462, 0.683, 22.9], [4.058, 2.627, 19.391], [6.932, 7.682, 22.7], [10.354, 0.805, 19.292], [1.733, 9.434, 24.658], [2.473, 0.191, 18.86], [6.984, 5.938, 24.66], [5.26, 7.2, 19.37], [8.058, 9.434, 21.0], [6.696, 4.102, 20.589], [4.802, 9.124, 17.432], [8.552, 9.48, 17.152], [1.421, 7.705, 20.511], [1.545, 4.389, 20.647], [3.099, 5.938, 23.186], [5.685, 0.685, 24.288], [4.541, 9.435, 24.712], [6.98, 2.434, 24.657], [3.753, 5.922, 18.56], [9.274, 9.421, 19.272], [9.793, 5.933, 24.71], [1.682, 4.185, 22.702], [10.225, 5.153, 16.885], [8.349, 2.432, 23.186], [8.35, 5.933, 23.185], [4.539, 2.439, 24.713], [5.499, 9.399, 20.78], [8.062, 2.42, 21.02], [4.889, 5.885, 16.945], [9.46, 4.181, 22.901], [4.926, 0.784, 19.288], [3.099, 2.438, 23.185], [6.932, 0.684, 22.701], [2.58, 2.398, 20.88], [5.684, 4.186, 24.289], [9.007, 2.365, 19.181], [6.93, 4.187, 22.702], [7.796, 4.01, 18.914], [1.682, 0.688, 22.7], [9.46, 7.684, 22.898], [6.717, 7.764, 20.628], [2.738, 7.71, 18.932], [5.046, 4.447, 19.466], [6.484, 0.681, 20.626], [2.586, 4.222, 18.937], [4.211, 7.687, 22.899], [9.792, 9.433, 24.712], [1.476, 0.457, 20.535], [7.67, 5.911, 20.993], [4.046, 9.394, 19.266], [2.807, 9.39, 21.059], [1.158, 2.675, 16.779], [5.347, 0.089, 13.393], [2.718, 9.755, 13.033], [9.357, 5.877, 18.935], [7.517, 3.942, 15.13], [0.375, 7.669, 15.944], [2.646, 9.081, 15.696], [3.88, 7.256, 14.322], [5.496, 2.472, 20.943], [6.146, 1.929, 17.084], [3.601, 4.947, 14.823], [8.95, 8.824, 14.594], [6.324, 7.656, 17.083], [7.865, 7.806, 18.993], [8.841, 5.98, 14.284], [9.037, 2.159, 17.102], [2.225, 2.615, 14.41], [0.039, 7.905, 18.913]]}, "structure_after_r2SCAN": {"cell_angstrom": [10.5, 10.5, 30.0], "elements": "Si Si O O O O Si Si O Si Si Si O O Si O O O O O Si Si Si O Si Si O O Si Si O Si O O O O O Si Si O O O O O O O O O O O Si O Si O O O Si O O O Si O O O O O O O O Si Si O O O O O O O O Hf Hf O Hf Hf O O Hf O O Hf Hf O O O Hf O O O O O O O Hf O O Hf Hf Hf Hf O O Hf Hf O O O Hf Hf O O O O O O Hf O O Hf Hf O O O O Hf O O Hf O O O Hf O Hf O Ra La O La Ra O Ra O O O La Ra La O O O O O", "tags": "010100010111011111010101011000001110111100011011101101011010000110011010122222112222222112211212121211111112222112212221112122121212211111221111111111111111111111", "positions_angstrom": [[0.085, 1.847, 6.358], [1.41, 8.554, 9.446], [5.733, 1.923, 9.02], [1.275, 5.484, 16.963], [9.48, 2.924, 5.727], [9.494, 8.159, 6.298], [8.336, 3.964, 6.354], [1.627, 10.351, 11.796], [6.788, 7.422, 6.068], [2.472, 2.406, 12.866], [6.842, 1.307, 9.985], [4.074, 1.85, 16.279], [6.843, 3.628, 5.779], [6.693, 6.357, 10.421], [5.187, 6.854, 10.838], [3.908, 0.499, 15.41], [5.275, 5.679, 14.388], [0.568, 7.68, 10.497], [8.656, 5.58, 6.249], [10.188, 7.333, 12.938], [0.212, 9.227, 6.649], [10.455, 4.806, 10.63], [4.4, 2.756, 8.625], [4.399, 3.138, 15.357], [8.275, 7.118, 6.73], [8.149, 6.891, 9.925], [2.032, 9.8, 10.274], [4.267, 8.167, 5.287], [3.259, 9.254, 6.037], [3.869, 7.798, 8.405], [1.657, 8.867, 5.926], [5.261, 3.991, 6.04], [1.5, 4.989, 10.146], [10.344, 4.808, 12.222], [2.833, 2.134, 17.315], [4.216, 2.88, 5.415], [5.166, 7.515, 12.308], [4.746, 7.119, 13.885], [9.83, 5.77, 13.419], [3.584, 3.316, 9.868], [1.594, 2.156, 5.809], [10.28, 0.24, 6.162], [2.362, 7.375, 8.833], [4.785, 7.979, 9.723], [2.624, 3.981, 12.248], [8.092, 7.309, 8.35], [8.3, 1.546, 9.407], [1.522, 1.475, 11.859], [6.515, 0.546, 11.27], [3.715, 9.208, 7.607], [-0.08, 6.015, 16.232], [5.457, 8.314, 14.748], [5.203, 6.975, 5.966], [0.27, 5.361, 14.688], [8.313, 3.641, 7.934], [0.051, 9.75, 12.02], [10.077, 8.255, 11.616], [0.012, 2.103, 7.96], [9.306, 5.77, 10.004], [4.516, 6.73, 7.406], [3.172, 1.799, 6.086], [5.078, 5.465, 5.34], [3.427, 1.845, 7.697], [4.078, 5.674, 10.76], [9.953, 3.358, 10.131], [3.462, 0.288, 5.53], [4.916, 3.97, 7.652], [3.977, 1.879, 12.716], [8.583, 8.127, 10.934], [9.313, 2.744, 8.828], [2.941, 4.514, 10.765], [0.502, 9.185, 8.267], [6.916, 0.515, 14.781], [3.014, 3.756, 22.965], [0.537, 2.001, 24.722], [3.346, 5.506, 24.776], [8.596, 1.999, 24.777], [0.537, 5.504, 24.723], [-0.861, 8.965, 20.915], [6.824, 0.46, 16.734], [1.903, 9.003, 23.249], [5.786, 9.005, 24.721], [4.491, 7.252, 24.351], [-0.761, 3.748, 24.352], [3.013, 0.254, 22.966], [0.486, 7.254, 22.764], [-0.762, 7.25, 24.351], [1.743, 5.517, 21.06], [6.732, 0.232, 19.048], [-0.758, 0.249, 24.352], [7.154, 9.002, 23.249], [-1.05, 3.225, 19.54], [-0.791, 5.555, 20.763], [8.266, 0.251, 22.964], [2.97, 2.124, 19.404], [5.736, 7.25, 22.764], [9.281, 0.423, 19.447], [0.537, 9.001, 24.722], [1.506, 0.011, 19.0], [5.788, 5.505, 24.724], [4.158, 6.809, 19.469], [6.941, 9.027, 21.068], [5.58, 3.668, 20.63], [3.632, 8.704, 17.472], [7.59, 9.145, 17.167], [0.29, 7.289, 20.562], [0.46, 3.944, 20.686], [1.902, 5.506, 23.25], [4.488, 0.252, 24.352], [3.345, 9.002, 24.776], [5.784, 2.001, 24.721], [2.684, 5.535, 18.678], [8.194, 9.039, 19.323], [8.596, 5.5, 24.774], [0.486, 3.753, 22.766], [9.15, 5.152, 16.788], [7.153, 1.999, 23.25], [7.153, 5.5, 23.249], [3.343, 2.006, 24.778], [4.393, 9.004, 20.824], [6.954, 1.993, 21.079], [3.872, 5.579, 17.091], [8.264, 3.748, 22.966], [3.981, 0.348, 19.23], [1.903, 2.005, 23.249], [5.736, 0.252, 22.765], [1.468, 1.985, 20.996], [4.488, 3.754, 24.353], [7.954, 1.976, 19.214], [5.733, 3.754, 22.766], [6.731, 3.613, 18.998], [0.486, 0.255, 22.764], [8.264, 7.251, 22.962], [5.613, 7.358, 20.679], [1.652, 7.323, 19.053], [3.945, 3.999, 19.524], [5.44, 0.261, 20.636], [1.524, 3.749, 18.992], [3.014, 7.254, 22.963], [8.596, 9.0, 24.776], [0.382, 0.074, 20.627], [6.537, 5.493, 21.06], [2.949, 9.02, 19.328], [1.677, 8.983, 21.118], [0.279, 2.683, 16.758], [4.969, 0.034, 13.369], [2.629, 9.788, 12.886], [8.256, 5.471, 18.995], [6.922, 3.75, 15.018], [-0.272, 7.568, 15.983], [1.944, 9.11, 15.46], [3.153, 7.102, 14.164], [4.383, 2.015, 20.958], [5.39, 1.71, 17.219], [2.923, 4.841, 15.007], [8.18, 8.478, 14.598], [5.275, 7.358, 17.099], [6.762, 7.439, 19.03], [8.3, 5.742, 13.773], [8.212, 1.788, 17.172], [1.79, 2.647, 14.295], [-1.065, 7.483, 18.97]]}, "run_times": ["melt and quench of 2 cells with the learned potential PET-MAD, 64 runs (162 atoms): 2,928 to 5,736 s each on 4 vCPUs (AMD EPYC, Intel Xeon).", "r²SCAN relaxation, 128 runs (162 atoms): 255 to 2,929 s each on 16 vCPUs (AMD EPYC, Intel Xeon).", "HSE06 single point, 4 runs (162 atoms): 498 to 577 s each on 16 vCPUs (AMD EPYC)."]}